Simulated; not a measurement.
{"formula": "Fr5RbH6", "space_group": "C2/m", "property": "spin–orbit splittings at the band edges", "method": {"name": "r²SCAN with spin–orbit coupling", "program": "dft", "known_error": "In our tests on 11 semiconductors with no atom heavier than tellurium, r²SCAN's split-off energies were typically 5% under the measured ones (in Carrier and Wei, arXiv:cond-mat/0403409), while its gaps are usually too narrow, and its spin splittings have had only one test against measurement (Sakano et al., arXiv:1205.3005)."}, "notes": ["The bands, and so the gap, were made self-consistent with spin–orbit coupling, with no atom moved.", "The crystal has an inversion, which with time reversal keeps every level twofold, so no band's spins are split.", "Coordinates of k are in the reciprocal axes of the conventional cell.", "The remaining notes are on the crystal's structure and ground state.", "Nearly all the compounds of Fr from which the hull is built are copies of like elements' compounds, so a missing competing phase is likelier than usual.", "The gap in r²SCAN+rVV10 is typically 20 to 30% too narrow, by our tests."], "values": {"r²SCAN_gap_without_the_coupling_eV": 2.35, "r²SCAN_gap_with_the_coupling_eV": 2.33, "valence_top_at": "zone-boundary point k = (0, 1, 0)", "conduction_bottom_at": "Γ", "valence_spin_splitting_meV": 0, "valence_spin_splitting_coefficient_α_eV_Å": 0, "conduction_spin_splitting_meV": 0, "conduction_spin_splitting_coefficient_α_eV_Å": 0}, "structure": {"cell": {"a": 7.756, "b": 13.431, "c": 7.752, "beta": 109.52}, "sites": [["Fr", "2a", 0, 0, 0], ["Fr", "4g", 0, 0.3308, 0], ["Fr", "4h", 0, 0.1663, 0.5], ["Rb", "2d", 0, 0.5, 0.5], ["H", "4i", 0.2639, 0, 0.7453], ["H", "8j", 0.2389, 0.3412, 0.7409]], "relaxed_in": "r²SCAN+rVV10", "starting_structure": "a guess, made by putting other elements into another crystal's structure, with its cell estimated from like compounds, by learned potentials and a fit to DFT's volumes"}, "ground_state": {"method": "r²SCAN+rVV10", "program": "dft", "energy_above_hull_meV_per_atom": 5, "magnetic_order": "none"}, "notes_on_the_results": {"notes": ["Without the coupling, neither edge is a threefold level that lies clear of the other bands, so no split-off energy is given."]}, "run_times": {"this_property": ["r²SCAN single point (12 atoms, 3×3×3 k-mesh): 21 s on 4 vCPUs (Intel Xeon).", "r²SCAN single point (12 atoms, 5×5×5 k-mesh): 10 s on 16 vCPUs (Intel Xeon).", "r²SCAN single point with band energies (12 atoms, 3×3×3 k-mesh, bands at 80 k-points): 16 s on 16 vCPUs (Intel Xeon).", "r²SCAN single point with band energies (12 atoms, 3×3×3 k-mesh, bands at 30 k-points): 38 s on 4 vCPUs (Intel Xeon).", "r²SCAN+SOC single point with band energies (12 atoms, 3×3×3 k-mesh, with a search for the band edges over many further k-points): 5.0 min on 16 vCPUs (Intel Xeon).", "Together these used 90 vCPU-minutes."]}}